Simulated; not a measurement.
{"material": "amorphous Si₄₆Te₅₄", "nominal_atomic_percent": {"Si": 46.0, "Te": 54.0}, "how_its_cells_were_made": "A learned potential (a NEP) cooled 6 melts of about 100 atoms (starting temperature 1200 K) at 0.7 K/ps, under 0.3 GPa, and another, PET-MAD, annealed them. VASP, in r²SCAN+rVV10 without spin, then relaxed each glass's atoms and volume at 0 K. The melts were cooled under a load, which was chosen to bring six trial glasses near their measured densities. So fast a quench leaves more disorder than a real glass has, and the composition may really crystallise or unmix.", "cell": "Number 6 of 6. One cell's values scatter about the glass's.", "atoms_in_the_cell": {"Si": 46, "Te": 54}, "structure": {"method": "A learned potential's quench, last relaxed in r²SCAN+rVV10 by our DFT code.", "cubic_cell_side_angstrom": 15.022, "positions_angstrom": {"Si": [[0.59, 9.63, 12.6], [9.18, 5.91, 5.55], [2.07, 11.17, 13.58], [2.37, 0.49, 5.91], [5.72, 14.69, 11.12], [9.79, 3.55, 8.44], [11.62, 5.08, 8.47], [13.52, 4.2, 0.06], [8.69, 1.82, 4.12], [4.32, 10.62, 13.2], [6.99, 1.05, 12.52], [6.24, 7.5, 3.46], [1.07, 3.06, 5.59], [3.8, 1.18, 13.78], [13.75, 4.12, 8.12], [13.03, 10.93, 2.73], [2.05, 12.98, 12.05], [10.55, 13.02, 4.92], [9.18, 13.8, 10.39], [1.4, 9.8, 5.2], [10.8, 4.01, 1.91], [10.83, 1.56, 7.72], [4.96, 4.13, 11.63], [3.75, 10.0, 10.99], [7.89, 11.04, 2.7], [9.69, 14.53, 8.16], [9.73, 5.76, 3.2], [2.55, 11.81, 10.07], [10.97, 9.74, 2.62], [3.17, 3.52, 4.59], [0.1, 13.95, 12.84], [0.3, 0.75, 14.3], [9.44, 6.0, 11.07], [0.72, 10.99, 8.91], [2.24, 13.29, 6.67], [8.75, 14.5, 4.44], [13.6, 12.83, 14.27], [4.09, 6.53, 3.84], [3.97, 14.19, 12.62], [8.91, 3.75, 10.61], [14.19, 11.01, 0.63], [6.79, 2.84, 11.06], [9.17, 0.32, 12.2], [11.78, 13.19, 12.8], [6.12, 7.37, 10.33], [6.35, 7.31, 12.72]], "Te": [[4.4, 1.27, 4.58], [9.31, 10.17, 0.78], [4.06, 12.93, 8.39], [13.92, 9.72, 4.78], [5.69, 8.99, 14.51], [6.09, 1.53, 14.83], [13.21, 14.87, 11.45], [9.56, 10.61, 4.65], [10.62, 2.36, 11.89], [14.94, 12.99, 7.59], [7.6, 14.33, 6.72], [7.99, 4.08, 6.79], [11.11, 1.68, 5.2], [2.26, 1.18, 0.76], [11.71, 7.38, 2.94], [2.66, 11.9, 4.62], [7.42, 7.77, 5.65], [0.66, 4.97, 14.14], [2.96, 2.62, 11.85], [1.33, 8.89, 7.57], [0.28, 0.9, 4.52], [13.28, 3.51, 2.44], [14.35, 2.79, 12.96], [1.59, 11.69, 0.96], [2.02, 7.99, 3.52], [4.43, 5.61, 9.68], [5.04, 5.44, 13.74], [12.47, 13.32, 3.33], [5.93, 1.36, 9.21], [9.6, 1.86, 1.63], [3.34, 4.64, 2.31], [13.36, 14.98, 0.63], [7.25, 13.45, 2.64], [9.85, 14.01, 14.19], [11.94, 6.07, 10.79], [4.3, 5.28, 6.01], [11.22, 12.68, 7.35], [2.01, 2.19, 7.8], [8.81, 7.16, 13.22], [13.3, 1.6, 8.3], [5.27, 9.4, 9.12], [7.55, 5.97, 1.91], [0.38, 4.86, 9.74], [14.07, 10.54, 10.78], [2.19, 8.01, 11.5], [8.39, 7.43, 9.29], [11.21, 6.88, 6.74], [5.36, 12.72, 14.14], [11.25, 5.09, 14.64], [14.01, 8.79, 14.4], [14.45, 4.92, 5.77], [5.66, 9.93, 2.99], [7.0, 12.58, 10.53], [10.74, 11.84, 10.92]]}}, "density": {"method": "The volume that VASP's r²SCAN+rVV10 gave after the learned potential's quench.", "known_error": "It was about 4% under the measured density in 32 chalcogenide glasses and films.", "g_per_cm3": 4.01}, "thermal_conductivity": {"method": "Calculated by the harmonic theory of Allen and Feldman, in r²SCAN+rVV10 without spin, by our plane-wave PAW DFT code. That relaxed the cell's atoms again at its volume, to 0.003 eV/Å, and found its force constants by perturbation theory, at 300 eV and Γ. They were interpolated to 4×4×4 wavevectors, with the long-ranged forces of the Born charges. A mode's diffusivity sums its couplings to the others by the heat flux, and we gave that sum's delta function a Gaussian's standard deviation of 0.42 meV, which is four spacings of the lower half of the modes. The modes have Bose–Einstein statistics, and the structure is frozen at every temperature. Anharmonicity, the long free paths of sound waves, any electrons' heat and a film's interfaces are left out.", "known_error": "It usually reads low, and it failed its check on changes. For about 35 chalcogenide glasses and films at room temperature, it gave a median of about 0.75 of the measured value, and 0.6 to 1.15 for eight in ten. Most bulk selenides read about 0.7, as did Ge₂Sb₂Te₅, the best-measured film, while one laboratory's films and two Te-rich glasses mostly read high. It followed the changes among bulk Ge–Ga–Se glasses, but among like tellurides it did worse than assuming none. Other temperatures are unchecked, and many such glasses soften or crystallise below 600 K.", "at_300_k_w_per_m_k": 0.122, "along_x_y_and_z_at_300_k_w_per_m_k": [0.129, 0.129, 0.109], "by_temperature_w_per_m_k": {"100 K": 0.107, "150 K": 0.114, "200 K": 0.118, "250 K": 0.121, "300 K": 0.122, "400 K": 0.124, "500 K": 0.125, "600 K": 0.125}}, "dielectric_response": {"method": "Perturbation theory in r²SCAN+rVV10 by our DFT code, on one shifted k-point, with the ions' part from the harmonic modes at Γ. One soft mode can dominate that part in a cell.", "known_error": "These weren't checked against measurements, and defect levels in a quenched cell's gap can inflate them. In 99 chalcogenide cells the electronic constant was a median 6% above that of a method in VASP, and the static one 9%. In this cell, the program warned that the k-points may be too few for this response.", "electronic_dielectric_constant": 8.21, "static_dielectric_constant": 9.93, "mean_born_charges_e": {"Si": 1.13, "Te": -0.96}}, "run_times": ["r²SCAN+rVV10 relaxation, perturbation theory with a field and Allen–Feldman sums in our DFT code (100 atoms): 750 s on 16 vCPUs (AMD EPYC)."]}